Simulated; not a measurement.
{"property": "capture of carriers at a defect's level", "host": "bixbyite In₂O₃", "formula": "In2O3", "space_group": "Ia-3", "defect": "Au on a site of In", "symbol": "Au_In", "level": "(+1/0)", "lies_on": "site 1 of In's 2 kinds (6 O at a mean 2.18 Å in the crystal)", "method": "Every value is calculated by DFT, and not measured, in our plane-wave PAW DFT code. Each is under its method's name: the screened hybrid HSE06; DD-r²SCAN, which is r²SCAN with a share of 1/ε∞ = 0.232 of unscreened exact exchange; the middle-range hybrid HISS; or plain r²SCAN, whose gap is too narrow. The cell has 160 sites, on r²SCAN's lattice, with one mean-value k-point and smooth cutoffs centred on 510 eV (HSE06 and HISS) and 540 eV (DD-r²SCAN and r²SCAN). Each charge's start came from a search of many sites, shapes and spins in r²SCAN and HSE06. HSE06 relaxed those starts. To find two states that a downhill path joins, one charge's structure is then given the other charge and relaxed. Each method relaxed both states at those spins, and followed each along the line through the minima, with closed shells kept unpolarised. Lower electronic states were searched for at both minima's structures, and not at the other points. The points take a looser SCF tolerance than the default, which moved a test's energy by under 0.2 meV. Where the carrier leaves its orbital on the defect, the difference of the two curves is extended as a straight line. Levels have Kumagai and Oba's correction (Phys. Rev. B 89, 195205), and count from that method's own band edges. The ions beyond the cell are added, as a second vibration that a point charge displaces, to the relaxation energies, Huang–Rhys factors, light, barriers and cross-sections. Cross-sections follow Alkauskas, Yan and Van de Walle (Phys. Rev. B 90, 075202), on each method's anharmonic curves. All take HSE06's electron–phonon coupling with the bands within 26 meV of the edge, uncorrected for the cell's charge, and a point charge's Sommerfeld factor at HSE06's harmonic mean mass. That analysis is by our own code. There is no spin–orbit coupling, dispersion term, vibrational entropy or narrowing of the gap by vibrations.", "lab_check": {"result": "This kind missed most of the marks that were set before it was compared with measurements. Only its levels passed. The figures are HSE06's, mostly for Si, Ge and GaN, and no gate oxide or silicon nitride was checked.", "levels": "Passed in HSE06 and DD-r²SCAN, and missed in the other two. 55 of 57 were found, and missed by 0.13 eV on average (10% of the gap), and by up to 0.67. DD-r²SCAN's missed by 0.13, HISS's by 0.18 and r²SCAN's by 0.28. Differences within a host missed by 0.14 eV, which is 90% of their mean size, though those over 0.2 eV had the right sign in 93% of pairs. The only three in oxides (Ga₂O₃ and ZnO) were all about 0.4 eV too shallow (34 to 71% of their depth). HSE06's gaps of GaN and AlN are 8% too narrow, and the other hybrids' 5 to 16% too wide. Oxides' gaps may be further off.", "relaxation_energies": "Missed. 20 were too large by 0.17 eV on average (53% of the measured mean), as an offset and not a factor, and the other hybrids' were larger still. In GaN about 0.07 eV of that comes from how the measured ones are defined. Changes within a host were good to 28%, and those over 0.1 eV had the right sign in 96% of pairs. Ten phonon energies were 37% too low, largely as they leave out the ions beyond the cell.", "light": "Missed. All 16 energies were too low, by 0.45 eV on average (17%; DD-r²SCAN's missed by 12% and HISS's by 11%) and by up to 1.3 in ZnO, though changes over 0.2 eV within a host all had the right sign. Ten widths in GaN were within 11% on average, but their order was unreliable.", "cross_sections": "Missed badly. 30 of 44 got a value. The 16 that release under three times their relaxation energy were off by a median factor of 10, and by up to 10⁵. The other 14 were off by a median factor of about 6,000, and by up to 10¹⁰ or more, nearly all too low, as were all 7 at attractive centres.", "barriers": "Missed. The cross-sections' own had a value for only 11, which missed by 0.02 eV on average, or as much as their size. Of the 16 classical barriers on the curves, 8 were under 0.1 eV, and the rest were 0.12 to 2.3 eV. So a high barrier or a small cross-section here doesn't show that the real capture is slow."}, "known_error": "A random sample, of 69 levels of 25 defects, was repeated in HSE06 in a cell about twice as large, at one k-point. In gaps over 2 eV the levels moved by 0.3% of the gap on average, the relaxation energies by 1.5% of their mean and the barriers by 5% of theirs. In narrower gaps those were 1.3%, 7% and 27%, the last mostly in a few cases. Cross-sections typically moved under twofold, but at worst by over 10⁵ (in Ge). By the later, fuller set of those repeats, about one in nine distances between the minima, and one in seven Huang–Rhys factors, moved by 10% or more. Searching 26 crossings in all coordinates changed their barriers by about 20% of their mean, and lowered 5 by over 0.1 eV. In a small cell, VASP's HSE06 repeated 172 sums of the two relaxation energies to 0.3% of their mean in the wider gaps, and to 0.5% in the narrower. In one more it ended in another electronic state, and was 55% higher. A barrier that rests on an extended curve is rough. Searching 47 defects again, with three times the random moves, found a state that was over 0.1 eV lower at 5 of their 154 stable charges (3%), all in oxides.", "definitions": "Q is the mass-weighted distance along the straight line from the higher charge's minimum (x = 0) to the lower's (x = 1). A charge's relaxation energy is its energy at the other's structure above its own minimum. Its phonon energy is from the cell's curvature along Q about that minimum, and its Huang–Rhys factor counts the phonons in its relaxation. A barrier on the curves is the least classical energy at which the two states meet, with the carrier at its band's edge. Tunnelling or a crossing off the line can make a real activation energy far lower, and a repulsive centre's field adds to it. Marcus's is (released − λ)²/4λ, for the mean relaxation energy λ, where the two are within twofold. A capture is inverted if it releases more than the final charge's relaxation energy. Light's energies are vertical ones, between the level and that band's edge. They're given where they lie in the gap and both charges keep the carrier on the defect, and don't show that it glows. A width is at half height, for a Gaussian. It takes one vibration along the line for all those in the cell, and so is narrower than they would give wherever soft and stiff ones both take part. A cross-section is for direct capture by many phonons alone, into one final structure, and is the coefficient over √(3kT/m), with the density-of-states mass. It leaves out capture through excited or hydrogen-like states, other vibrations, Auger capture and light, so a real one can be far larger. The carrier is taken to be in its band, though many oxides trap holes by themselves. A host's atom between the sites, with an empty site beside it, has sometimes just swung aside by about 1 Å, with its bonds whole. A small v is a vacancy.", "notes_with_values_in_HSE06_unless_they_name_another_method": ["In this host HSE06 traps a hole with no defect, about 0.12 eV from its band's edge. So a defect binds one only by as much as its level is deeper than that.", "Some of these results are doubtful; see the notes after them."], "band_gap_eV": {"HSE06": 2.6, "DD-r²SCAN": 3.52, "HISS": 3.55, "r²SCAN": 1.67}, "level_above_valence_band_eV": {"HSE06": 1.6, "DD-r²SCAN": 2.01, "HISS": 1.86, "r²SCAN": 1.15}, "distance_between_the_minima_u½Å": {"HSE06": 2.89, "DD-r²SCAN": 2.93, "HISS": 2.99, "r²SCAN": 2.79}, "longest_move_of_an_atom_Å": {"HSE06": 0.36, "DD-r²SCAN": 0.36, "HISS": 0.38, "r²SCAN": 0.34}, "part_of_each_relaxation_energy_from_ions_beyond_the_cell_eV": 0.22, "states": [{"charge": 1, "net_spin_μB": 1, "structure_in_HSE06": "One Au lies on a 6-fold site of In, with 6 O at 2.03 to 2.27 Å.", "relaxation_energy_eV": {"HSE06": 1.09, "DD-r²SCAN": 1.14, "HISS": 1.22, "r²SCAN": 0.95}, "phonon_energy_meV": {"HSE06": 35, "DD-r²SCAN": 35, "HISS": 36, "r²SCAN": 33}, "Huang_Rhys_factor": {"HSE06": 28.0, "DD-r²SCAN": 29.0, "HISS": 31.0, "r²SCAN": 25.0}}, {"charge": 0, "net_spin_μB": 0, "structure_in_HSE06": "One Au lies on a 6-fold site of In, with 6 O at 2.03 to 2.62 Å.", "relaxation_energy_eV": {"HSE06": 1.21, "DD-r²SCAN": 1.28, "HISS": 1.39, "r²SCAN": 0.99}, "phonon_energy_meV": {"HSE06": 28, "DD-r²SCAN": 28, "HISS": 29, "r²SCAN": 27}, "Huang_Rhys_factor": {"HSE06": 38.0, "DD-r²SCAN": 40.0, "HISS": 43.0, "r²SCAN": 32.0}}], "electron_capture": {"reaction": "Au_In(+1) + e⁻ → Au_In(0)", "centre": "attractive", "energy_released_eV": {"HSE06": 1.0, "DD-r²SCAN": 1.51, "HISS": 1.68, "r²SCAN": 0.51}, "barrier_on_the_curves_eV": {"HSE06": 0.01, "DD-r²SCAN": 0.01, "HISS": 0.01, "r²SCAN": 0.07}, "Marcus's_barrier_eV": {"HSE06": 0.0, "DD-r²SCAN": 0.02, "HISS": 0.03, "r²SCAN": 0.05}, "emitted_light_eV": {"DD-r²SCAN": 0.23, "HISS": 0.29}, "absorbed_light_that_frees_the_carrier_eV": {"HSE06": 2.09, "DD-r²SCAN": 2.65, "HISS": 2.91, "r²SCAN": 1.46}, "doubts_on_the_cross_section": "An attractive centre often captures much faster through its hydrogen-like states.", "direct_multiphonon_cross_section_at_300_K_cm²": {"HSE06": 2.4e-15, "DD-r²SCAN": 2.8e-15, "HISS": 2.5e-15, "r²SCAN": 2.7e-16}, "its_range_among_the_hybrids_in_decades": 0.1, "in_HSE06": {"coupling_eV_per_u½Å": 0.0071, "coupling_taken_at": "Au_In(0)", "Sommerfeld_factor_at_300_K": 7.3, "coefficient_at_300_K_cm³_per_s": 6.1e-08, "cross_section_cm²": {"150 K": 5.3e-15, "450 K": 1.5e-15}, "its_activation_energy_near_300_K_eV": -0.03}}, "hole_capture": {"reaction": "Au_In(0) + h⁺ → Au_In(+1)", "centre": "neutral", "energy_released_eV": {"HSE06": 1.6, "DD-r²SCAN": 2.01, "HISS": 1.86, "r²SCAN": 1.15}, "barrier_rests_on_an_extended_curve_in": "DD-r²SCAN and r²SCAN", "barrier_on_the_curves_eV": {"HSE06": 0.08, "r²SCAN": 0.01}, "Marcus's_barrier_eV": {"HSE06": 0.05, "DD-r²SCAN": 0.13, "HISS": 0.06, "r²SCAN": 0.01}, "emitted_light_eV": {"HSE06": 0.52, "DD-r²SCAN": 0.87, "HISS": 0.64, "r²SCAN": 0.2}, "its_width_at_0_K_eV": {"DD-r²SCAN": 0.45, "HISS": 0.46}, "absorbed_light_that_frees_the_carrier_eV": {"DD-r²SCAN": 3.29, "HISS": 3.26}, "direct_multiphonon_cross_section_at_300_K_cm²": {"HSE06": 2.8e-16, "DD-r²SCAN": 6.6e-18, "HISS": 1.1e-16, "r²SCAN": 1.5e-15}, "its_range_among_the_hybrids_in_decades": 1.6, "in_HSE06": {"coupling_eV_per_u½Å": 0.0059, "coupling_taken_at": "Au_In(+1)", "Sommerfeld_factor_at_300_K": 1.0, "coefficient_at_300_K_cm³_per_s": 1.4e-09, "cross_section_cm²": {"150 K": 1.9e-16, "450 K": 3.7e-16}, "its_activation_energy_near_300_K_eV": 0.02}}, "agreement_between_methods": {"the_level_lies": {"in the gap's upper half": "HSE06, DD-r²SCAN, HISS and r²SCAN"}, "the_lower_barrier_on_the_curves_is": {"the electron's": "HSE06, DD-r²SCAN and HISS", "the hole's": "r²SCAN"}, "the_electron's_capture_is": {"not inverted": "HSE06 and r²SCAN", "inverted": "DD-r²SCAN and HISS"}, "the_hole's_capture_is": {"inverted": "HSE06, DD-r²SCAN, HISS and r²SCAN"}, "range_of_λ_among_the_hybrids_as_percent_of_its_mean": 13}, "atoms_in_HSE06": {"orbital_that_takes_the_carrier": "By Löwdin's projections at x = 0.5 and one k-point, which can make like atoms differ, it has 30% on Au1 (mostly d), 25% on O6 (mostly p) and 25% on O5 (mostly p), and 1% on the half of the atoms that is furthest from the defect.", "bonds_and_near_distances_that_change_most_Å_from_+1_to_0": ["O6–Au1 2.269 → 2.619", "O5–Au1 2.269 → 2.619", "In2–O6 2.180 → 2.081", "In1–O5 2.180 → 2.082", "In4–O6 2.134 → 2.044", "In3–O5 2.134 → 2.044"], "columns": "atom | place at x = 0, in Å from the defect's middle | move to x = 1, in Å | moments at x = 0 and 1, in μB | Bader charges likewise", "nearest_atoms": ["Au1 | 0.00 0.00 0.00 | 0.00 0.00 0.00 | 0.37 0.00 | 1.48 1.25", "O1 | 1.28 0.89 -1.29 | 0.01 0.02 0.02 | 0.02 0.00 | -1.13 -1.16", "O2 | -1.28 -0.89 1.29 | -0.01 -0.02 -0.02 | 0.02 0.00 | -1.13 -1.16", "O3 | 1.32 -1.25 0.90 | 0.02 0.04 0.03 | 0.02 0.00 | -1.13 -1.16", "O4 | -1.32 1.25 -0.90 | -0.02 -0.04 -0.03 | 0.02 0.00 | -1.13 -1.16", "O5 | 1.02 1.47 1.39 | 0.22 0.22 0.17 | 0.23 0.00 | -1.17 -1.29", "O6 | -1.02 -1.47 -1.39 | -0.22 -0.22 -0.17 | 0.23 0.00 | -1.17 -1.29", "In1 | 2.56 2.21 0.03 | 0.02 0.01 0.02 | 0.00 0.00 | 1.98 1.98", "In2 | -2.56 -2.21 -0.03 | -0.02 -0.01 -0.02 | 0.00 0.00 | 1.98 1.98", "In3 | -0.01 2.55 2.91 | 0.03 0.02 0.02 | 0.01 0.00 | 1.97 1.97", "In4 | 0.01 -2.55 -2.91 | -0.03 -0.02 -0.02 | 0.01 0.00 | 1.97 1.97", "O7 | -1.41 -1.35 -4.13 | 0.01 0.00 -0.11 | 0.01 0.00 | -1.31 -1.32"]}, "curves_in_HSE06": {"columns": "x | Q in u½Å | the cell's energy in eV above its own minimum, of Au_In(+1) | of Au_In(0). Brackets mark a point that the curve leaves out, as one charge's electrons are changing their state there or before it, and a dash one that wasn't obtained.", "points": ["-1.77 | -5.10 | (5.624) | –", "-0.93 | -2.68 | (0.896) | –", "-0.65 | -1.88 | 0.637 | (2.492)", "-0.36 | -1.05 | 0.180 | (1.880)", "0.00 | 0.00 | 0.000 | 0.986", "0.25 | 0.72 | 0.069 | 0.525", "0.50 | 1.45 | 0.254 | 0.220", "0.75 | 2.17 | 0.527 | 0.052", "1.00 | 2.89 | 0.865 | 0.000", "1.41 | 4.06 | 1.495 | 0.116", "1.94 | 5.60 | (2.191) | 0.556", "2.55 | 7.37 | – | 1.364", "3.23 | 9.34 | – | 2.609"]}, "host_crystal": {"primitive_cell_Å": ["5.0785 5.0785 5.0785", "5.0785 -5.0785 -5.0785", "-5.0785 5.0785 -5.0785"], "supercell_matrix": [[-1, 1, 0], [-1, -1, -2], [-1, -2, -1]], "nearest_image_Å": 14.4, "means_over_directions_in_r²SCAN": {"optical_permittivity": 4.31, "static_permittivity": 10.5, "mean_longitudinal_optical_phonon_meV": 70}, "masses_of_one_band_and_valley_in_HSE06": {"electron": {"density_of_states": 0.22, "harmonic_mean": 0.22}, "hole": {"density_of_states": 5.0, "harmonic_mean": 4.4}}}, "notes_on_the_results": {"notes_with_values_in_HSE06_unless_they_name_another_method": ["Au_In(+1) is never the lowest charge (a negative U), by at least 0.10 eV: +2 and 0 are equal at 1.34 eV from the valence band's edge, though their lowest states and its own aren't all on one kind of site.", "This Au_In(0) lies 0.36 eV above the lowest that was found at that charge, which lies on site 2 of In's 2 kinds (6 O at a mean 2.19 Å in the crystal). The level between the two charges' lowest states, which needs a change of site, is at 1.24 eV from the valence band's edge."]}, "run_times": ["HSE06 relaxation and search for lower electronic states in our DFT code, 4 runs (160 atoms): 27 to 40 s each on one H100.", "HSE06 in our DFT code: both charges' relaxations, the points of both curves, and the searches for lower electronic states (160 atoms): 209 s on one H100.", "HSE06 relaxation of the perfect supercell, and band edges in the primitive cell, in our DFT code (160 atoms): 18 s on one H200.", "HSE06 electron–phonon couplings with the band edges in our DFT code (160 atoms): 247 s on one H100.", "DD-r²SCAN in our DFT code: both charges' relaxations, the points of both curves, and the searches for lower electronic states (160 atoms): 275 s on one H100.", "DD-r²SCAN relaxation of the perfect supercell, and band edges in the primitive cell, in our DFT code (160 atoms): 17 s on one H100.", "HISS in our DFT code: both charges' relaxations, the points of both curves, and the searches for lower electronic states (160 atoms): 295 s on one H100.", "HISS relaxation of the perfect supercell, and band edges in the primitive cell, in our DFT code (160 atoms): 38 s on one H200.", "r²SCAN in our DFT code: both charges' relaxations, the points of both curves, and the searches for lower electronic states (160 atoms): 1,181 s on 32 vCPUs (AMD EPYC 9755).", "r²SCAN relaxation of the perfect supercell, and band edges in the primitive cell, in our DFT code (160 atoms): 28 s on 32 vCPUs (AMD EPYC)."]}